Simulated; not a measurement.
{"formula": "Ca2Au3ZnSi4", "space_group": "P-4m2", "property": "optical response and colour of a metal", "method": {"name": "r²SCAN", "program": "dft", "known_error": "In our tests on 21 metals, its reflectance near 633 nm missed the measured one by 4 percentage points in the median, but by 19 to 28 in copper, TiN and AuAl₂, and in an earlier test by 38 in VN."}, "notes": ["The spectrum is that of independent particles, without local fields or spin–orbit coupling. The free electrons' damping isn't calculated, but taken as 0.1 eV. The transitions between bands are smeared by 0.1 eV, and their lifetimes, which would smooth peaks and dips, are left out.", "A reflectance is a flat surface's at normal incidence, and the colour is that of its mirror reflection in daylight. They and ε are means over polarisations. The film is free-standing and has that mean ε, and the sunlight is AM1.5G. The sphere is far smaller than the wavelength, and a value for a range is a mean over photon energy. The dip is the lowest clear local minimum from 390 to 750 nm, and its place is only rough.", "r²SCAN puts the filled d bands of Au too high, so any transitions from them begin too low, in a true metal by some tenths of an eV.", "The lowest plasmon is taken as the first energy at which ε₁ rises through zero with an ε₂ under 2, or under 5 if that zero is sharp. The strongest peak of energy loss can lie far higher. Over 8 eV ε₁ often grazes zero, so the plasmon can be many eV wide, and another zero could have counted. Its energy hasn't been tested against measurement."], "structure": {"cell": {"a": 4.135, "c": 10.843}, "sites": [["Ca", "2g", 0, 0.5, 0.2425], ["Au", "1a", 0, 0, 0], ["Au", "2g", 0, 0.5, 0.6373], ["Zn", "1b", 0.5, 0.5, 0], ["Si", "1c", 0.5, 0.5, 0.5], ["Si", "1d", 0, 0, 0.5], ["Si", "2g", 0, 0.5, 0.8626]], "relaxed_in": "r²SCAN", "starting_structure": "a calculated one from the Alexandria database"}, "values": {"unscreened_plasma_energy_of_free_electrons_eV": 4.58, "least_unscreened_plasma_energy_over_polarisations_eV": 3.46, "polarisation_of_plasmon_and_onset": "across c", "lowest_plasmon_eV": 14.99, "interband_onset_eV": null, "reflectance_percent": {"450 nm": 48, "550 nm": 44, "633 nm": 44, "650 nm": 43}, "permittivity_at_633_nm": {"ε1": 3.2, "ε2": 13}, "dip_in_reflectance": {"wavelength_nm": 690, "reflectance_percent": 41}, "interband_ε2": {"0.5 eV": 72, "0.75 eV": 40, "1 eV": 21, "1.25 eV": 14, "1.5 eV": 13, "2 eV": 12, "3 eV": 15, "5 eV": 7.5}, "colour_CIELAB": {"L*": 73, "a*": 2, "b*": -3, "C*": 4}, "sunlight_absorbed_by_an_opaque_piece_percent": 44, "daylight_through_a_10_nm_film_percent": 32, "width_of_hyperbolic_range_eV": 0.0, "absorption_of_a_small_sphere_in_water_um2_per_um3": {"400 to 700 nm": 15, "700 to 1350 nm": 8.8}, "mean_interband_ε2_from_800_to_2500_nm": 28}, "ground_state": {"method": "r²SCAN", "program": "dft", "energy_above_hull_meV_per_atom": 36, "magnetic_order": "none"}, "notes_on_the_results": {"notes": ["The free electrons' plasma energy is 4.58 eV (5.1 across c and 3.5 along c). The plasmon is given for light polarised across c, where the crystal conducts best. That polarisation's ε₁ first rises through zero at 1.79 eV, but with an ε₂ of 13 that is too damped to count as a plasmon. The lowest zero that is sharp, or has little loss, is the plasmon at 14.99 eV.", "Up to 8 eV, the mean ε₂ of the transitions between bands has a local peak of 16 at 2.7 eV. For light polarised across c, the ε₂ of the transitions between bands is already over 1 at 0.3 eV, the lowest energy that is looked at, so no onset is given. A clear window, in which it stays under 1 just above the plasmon, is looked for only where the plasmon lies under 5 eV.", "At 633 nm, by axis, ε is −0.28 + 15i across c and 10 + 8.9i along c. Depending on the polarisation, it reflects 49% across c and 36% along c, a contrast of 13 points.", "Between 0.5 and 5 eV, a small sphere of it in water absorbs with its most prominent peak at 1.68 eV, where its cross-section for each volume is 14 μm² per μm³ and ε is −2.9 + 13i for the polarisation that absorbs most. By 5 eV that cross-section has risen further, to 74. The sphere's plasmon needs ε₁ near −3.5 and a small ε₂.", "From 2.94 eV to 3.69 eV, ε₁ is negative for one polarisation and positive for another, and that is the widest of several such stretches. But to count as hyperbolic it has to be larger in size than ε₂ in both, and no such range is 0.05 eV wide. Within that stretch it comes nearest at 3.20 eV, where ε is −1.1 + 13i across c and 1.1 + 15i along c."]}, "run_times": {"this_property": ["r²SCAN single point with independent-particle optics (10 atoms, 324 k-points, 162-point k-mesh for the optics, 119 bands, k·p interpolation between the k-points): 97 s on 4 vCPUs (AMD EPYC)."]}}